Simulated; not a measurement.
{"formula": "Sr4PdAu", "space_group": "C2/c", "property": "Bader charges", "method": {"name": "r²SCAN+rVV10, with Bader's analysis of the density", "program": "our DFT code", "known_error": "In our tests on over 100 crystals, our DFT code's and VASP's mean charges of an element differed by 0.01 e in the median, and by about 0.3 e at most, in perchlorates, where our DFT code's match a calculation with all the electrons."}, "notes": ["Sites are numbered by element in the order of the structure's list, and are given only where an element's atoms differ by 0.05 e or more.", "A Bader charge is not an oxidation state: in a salt it's usually smaller, and in an alloy it also counts how the atoms share the space.", "Our own script averages the atoms' charges, and gives any maximum of the density on a bond between two like atoms of a non-metal or metalloid to those atoms.", "Electrons between the atoms, as in an electride, count as an atom's unless the density has a maximum there.", "The values leave out spin–orbit coupling."], "structure": {"cell": {"a": 8.928, "b": 17.273, "c": 7.587, "beta": 125.88}, "sites": [["Sr", "8f", 0.241, 0.1891, 0.2463], ["Sr", "8f", 0.2434, 0.0545, 0.7423], ["Pd", "4e", 0, 0.071, 0.25], ["Au", "4e", 0, 0.5725, 0.25]], "relaxed_in": "r²SCAN+rVV10", "starting_structure": "a calculated one from the Alexandria database"}, "values": {"mean_charges_e": {"Sr": 1.01, "Pd": -2.12, "Au": -1.91}, "charges_of_unlike_sites_e": {"Sr1": 0.79, "Sr2": 1.23}, "mean_basin_volumes_Å3": {"Sr": 32.9, "Pd": 52.0, "Au": 53.4}}, "ground_state": {"method": "r²SCAN+rVV10", "program": "our DFT code", "energy_above_hull_meV_per_atom": 69, "magnetic_order": "none"}, "run_times": {"this_property": ["Our DFT code, r²SCAN+rVV10 single point with Bader charges (12 atoms, 180 k-points): 25 s on 16 vCPUs (AMD EPYC)."]}}